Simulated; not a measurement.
{"material": "amorphous Sb₄₀As₂₀Te₄₀", "nominal_atomic_percent": {"As": 20.0, "Sb": 40.0, "Te": 40.0}, "how_its_cells_were_made": "A learned potential (a NEP) cooled 6 melts of about 100 atoms (starting temperature 1200 K) at 0.7 to 2.1 K/ps, under 0.3 GPa, and another, PET-MAD, annealed them. VASP, in r²SCAN+rVV10 without spin, then relaxed each glass's atoms and volume at 0 K. The melts were cooled under a load, which was chosen to bring six trial glasses near their measured densities. So fast a quench leaves more disorder than a real glass has, and the composition may really crystallise or unmix.", "cell": "Number 2 of 6. One cell's values scatter about the glass's.", "atoms_in_the_cell": {"As": 20, "Sb": 40, "Te": 40}, "structure": {"method": "A learned potential's quench, last relaxed in r²SCAN+rVV10 by our DFT code.", "cubic_cell_side_angstrom": 14.819, "positions_angstrom": {"As": [[7.73, 13.98, 12.07], [13.08, 11.21, 6.51], [7.07, 6.68, 1.03], [7.96, 10.6, 2.62], [9.27, 9.74, 6.97], [0.3, 7.93, 8.32], [12.94, 8.8, 6.02], [0.14, 11.61, 8.02], [3.85, 6.85, 12.63], [5.12, 1.58, 7.37], [5.88, 11.43, 1.54], [0.02, 9.92, 9.82], [0.26, 14.05, 5.5], [4.91, 1.02, 9.73], [1.78, 14.47, 1.25], [7.67, 11.75, 13.22], [9.95, 13.54, 11.06], [7.25, 0.77, 6.44], [3.74, 9.28, 1.12], [4.02, 14.6, 6.04]], "Sb": [[9.29, 6.58, 9.09], [10.63, 9.22, 4.68], [5.67, 5.57, 11.08], [11.53, 14.49, 13.14], [10.5, 4.38, 10.55], [13.34, 6.19, 9.34], [8.67, 5.36, 14.08], [5.5, 8.3, 14.12], [11.05, 7.42, 2.01], [5.59, 10.61, 12.01], [2.93, 10.33, 6.29], [10.88, 3.24, 7.9], [6.22, 13.78, 0.29], [12.89, 0.37, 6.57], [13.19, 10.42, 12.25], [0.2, 0.77, 3.22], [1.8, 1.0, 6.81], [2.28, 7.14, 10.04], [12.49, 3.96, 13.11], [0.33, 1.08, 14.26], [1.16, 2.56, 10.54], [2.28, 0.03, 9.53], [9.49, 10.86, 11.52], [5.13, 12.66, 3.81], [3.83, 5.89, 3.17], [12.95, 9.75, 1.61], [11.27, 2.22, 2.2], [6.54, 13.66, 9.66], [9.69, 12.47, 1.63], [9.92, 13.5, 6.49], [8.8, 0.34, 8.58], [7.29, 2.44, 2.14], [0.49, 4.68, 5.28], [4.99, 5.69, 6.92], [8.26, 3.16, 5.8], [2.27, 10.66, 14.09], [8.57, 2.31, 11.37], [2.49, 5.03, 14.1], [0.31, 12.3, 0.72], [14.66, 8.76, 3.91]], "Te": [[9.15, 0.75, 3.51], [2.29, 6.84, 5.61], [7.22, 4.25, 8.29], [12.77, 14.49, 1.87], [14.6, 8.77, 14.07], [12.53, 2.76, 4.65], [7.32, 10.32, 9.68], [5.78, 3.34, 4.39], [6.91, 7.54, 5.66], [12.82, 1.48, 11.37], [4.97, 9.2, 4.54], [4.84, 0.28, 2.4], [9.74, 1.8, 13.93], [8.71, 8.83, 0.76], [11.27, 6.78, 14.06], [2.0, 7.29, 1.41], [14.25, 3.5, 0.65], [7.78, 11.7, 6.03], [4.71, 4.23, 0.83], [4.16, 12.5, 7.62], [13.69, 6.18, 3.4], [7.92, 7.19, 11.89], [2.52, 10.29, 10.46], [4.68, 7.86, 8.71], [11.04, 11.09, 14.28], [4.1, 13.04, 13.35], [14.56, 5.6, 11.93], [14.56, 12.88, 12.76], [13.7, 2.74, 7.95], [11.56, 11.74, 3.64], [11.02, 5.84, 6.8], [11.04, 11.43, 8.2], [6.35, 3.36, 12.8], [9.16, 4.69, 2.35], [2.91, 4.35, 9.15], [2.7, 2.11, 12.94], [13.81, 13.66, 9.19], [11.56, 8.2, 10.17], [2.17, 3.59, 3.28], [2.44, 11.67, 3.82]]}}, "density": {"method": "The volume that VASP's r²SCAN+rVV10 gave after the learned potential's quench.", "known_error": "It was about 4% under the measured density in 32 chalcogenide glasses and films.", "g_per_cm3": 5.85}, "thermal_conductivity": {"method": "Calculated by the harmonic theory of Allen and Feldman, in r²SCAN+rVV10 without spin, by our plane-wave PAW DFT code. That relaxed the cell's atoms again at its volume, to 0.003 eV/Å, and found its force constants by perturbation theory, at 300 eV and Γ. They were interpolated to 4×4×4 wavevectors, with the long-ranged forces of the Born charges. A mode's diffusivity sums its couplings to the others by the heat flux, and we gave that sum's delta function a Gaussian's standard deviation of 0.29 meV, which is four spacings of the lower half of the modes. The modes have Bose–Einstein statistics, and the structure is frozen at every temperature. Anharmonicity, the long free paths of sound waves, any electrons' heat and a film's interfaces are left out.", "known_error": "It usually reads low, and it failed its check on changes. For about 35 chalcogenide glasses and films at room temperature, it gave a median of about 0.75 of the measured value, and 0.6 to 1.15 for eight in ten. Most bulk selenides read about 0.7, as did Ge₂Sb₂Te₅, the best-measured film, while one laboratory's films and two Te-rich glasses mostly read high. It followed the changes among bulk Ge–Ga–Se glasses, but among like tellurides it did worse than assuming none. Other temperatures are unchecked, and many such glasses soften or crystallise below 600 K.", "at_300_k_w_per_m_k": 0.163, "along_x_y_and_z_at_300_k_w_per_m_k": [0.174, 0.151, 0.165], "by_temperature_w_per_m_k": {"100 K": 0.153, "150 K": 0.159, "200 K": 0.161, "250 K": 0.163, "300 K": 0.163, "400 K": 0.164, "500 K": 0.164, "600 K": 0.164}}, "dielectric_response": {"method": "Perturbation theory in r²SCAN+rVV10 by our DFT code, on one shifted k-point, with the ions' part from the harmonic modes at Γ. One soft mode can dominate that part in a cell.", "known_error": "These weren't checked against measurements, and defect levels in a quenched cell's gap can inflate them. In 99 chalcogenide cells the electronic constant was a median 6% above that of a method in VASP, and the static one 9%. In this cell, the program warned that the k-points may be too few for this response.", "electronic_dielectric_constant": 24.0, "static_dielectric_constant": 50.0, "mean_born_charges_e": {"As": -0.31, "Sb": 2.49, "Te": -2.33}}, "notes_on_the_results": {"remarks": ["3 of the 6 melts showed Bragg peaks at first, and ended amorphous only when cooled again, faster."]}, "run_times": ["r²SCAN+rVV10 relaxation, perturbation theory with a field and Allen–Feldman sums in our DFT code (100 atoms): 3,895 s on 16 vCPUs (AMD EPYC)."]}